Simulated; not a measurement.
{"formula": "Ti2Nb3Al3", "space_group": "Pmmm", "property": "orbital make-up of the electronic states", "method": {"name": "r²SCAN, with Löwdin's projections of the states", "program": "our DFT code", "known_error": "In our tests on 61 crystals, our DFT code and VASP agreed within 0.05 eV on a centre and 1 point on a share nine times in ten, but another choice of orbitals often changes a share by 10 to 60% of itself, and typically moves a centre by 0.1 eV, or by 0.3 for an early metal's d and 0.7 for a metal's p."}, "notes": ["Our DFT code projects the states on free atoms' orbitals, made orthogonal by Löwdin's method, and our own script averages over energy, so counts and shares are approximate.", "A shell's centre is the mean energy of the middle 80% of its filled states, over all its element's atoms, and its marks are the means around their 10% and 90% points. Its count includes its share of the bonds, so a formally empty shell has one too.", "Energies are from the Fermi level, and states are counted down to −17 eV. A shell may have gaps between its marks, so its centre is a mean and needn't be a level. Weight in a distant band can pull a mark far out, and the centre too.", "Densities of states are of both spins, and are converged to about 5%, except beside narrow peaks and in dips. Those at the Fermi level are averaged over about 0.1 eV, so beside a steep edge they take in its tail.", "The rest of the states lies in shells that aren't named, such as most elements' outer s, or in no orbital, as between the atoms. Most metals' empty p shells aren't projected on, so their neighbours' counts and shares take in part of that weight."], "structure": {"cell": {"a": 3.763, "b": 4.195, "c": 8.494}, "sites": [["Ti", "2q", 0, 0, 0.2534], ["Nb", "1e", 0, 0.5, 0], ["Nb", "2t", 0.5, 0.5, 0.2494], ["Al", "1b", 0.5, 0, 0], ["Al", "1d", 0.5, 0, 0.5], ["Al", "1g", 0, 0.5, 0.5]], "relaxed_in": "r²SCAN", "starting_structure": "a calculated one from the Alexandria database"}, "values": {"filled_shells": {"Ti 3d": {"electrons_per_atom": 2.8, "centre_eV": -1.5, "lower_mark_eV": -3.7, "upper_mark_eV": -0.3}, "Nb 4d": {"electrons_per_atom": 4.4, "centre_eV": -1.94, "lower_mark_eV": -4.1, "upper_mark_eV": -0.5}, "Al 3p": {"electrons_per_atom": 2.3, "centre_eV": -2.89, "lower_mark_eV": -6.1, "upper_mark_eV": -0.8}}, "states_at_the_fermi_level_per_eV_per_atom": 0.73, "mean_states_per_eV_per_atom_in_ranges_from_the_fermi_level": {"−1.5 to 0 eV": 0.81, "−0.3 to 0 eV": 0.68, "0 to 0.3 eV": 0.64, "0 to 1.5 eV": 0.71}, "shares_at_the_fermi_level_percent": {"Nb 4d": 44, "Ti 3d": 37, "Al 3p": 11, "the rest": 9}, "states_at_the_fermi_level_per_eV_per_atom_of_its_element": {"Ti 3d": 1.08, "Nb 4d": 0.85, "Al 3p": 0.21}}, "ground_state": {"method": "r²SCAN", "program": "our DFT code", "energy_above_hull_meV_per_atom": 65, "magnetic_order": "none"}, "notes_on_the_results": {"notes": ["Within 1.5 eV of the Fermi level the density of states, per eV and atom and averaged over about 0.1 eV, is highest (1.04) at −0.65 eV. Within 1.5 eV of the Fermi level it is lowest (0.57) at +0.25 eV."]}, "run_times": {"this_property": ["Our DFT code, r²SCAN single point with density of states (8 atoms, 450 k-points, 2,304-point k-mesh for the density of states): 20 s on 16 vCPUs (AMD EPYC)."]}}